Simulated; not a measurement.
{"formula": "SnSeS", "space_group": "P3m1", "property": "point defect", "of": {"defect": "Al on Sn's site"}, "method": {"name": "HSE06 supercell at one k-point, with the atoms held where r²SCAN+rVV10 left them after a search in PBEsol, and corrected for its size", "program": "VASP 6.6.1, with our DFT code for the band gap and the permittivities, and pydefect 0.10.1 for the correction", "known_error": "Only two deep acceptors' levels were checked, which were 0.06 and 0.13 eV deeper than measured; it binds localised holes less deeply than our study in r²SCAN, by up to 2 eV in the widest gaps."}, "notes": ["Charges from +1 to −1 were calculated, in a supercell of 54 atoms whose images lie 11.2 Å apart. There, at one mean-value k-point, away from Γ, VASP relaxed nine defect structures with PBEsol, and then, with r²SCAN+rVV10, the best at each charge that the defect held. A relaxation stops, often at its first step in the second functional, once it is predicted to gain under 4 meV more in the first or 8 meV in the second, and that gain is counted. One that runs out of steps may have up to 50 meV left. The size correction (after Kumagai and Oba) uses a static permittivity of 6.7 to 19.0 by axis.", "This Al has no valence electron left to give once the defect's charge is −1, so at +1 the further holes are on the host's atoms. Only the nearest neighbours are listed, so longer bonds may be left out.", "The remaining notes are on the crystal's structure and ground state.", "The gap in r²SCAN+rVV10 is typically 20 to 30% too narrow, by our tests.", "With spin–orbit coupling a gap in r²SCAN+rVV10 is usually too narrow, so it needn't be nearer the real one than the gap without."], "caution": "Some of these results are doubtful; see the notes after them.", "values": {"host_band_gap_eV": 1.62, "stable_charges": [1, 0, -1], "transition_levels": [{"charges": "+1/0", "above_valence_band_eV": 0.5, "below_conduction_band_eV": 1.12}, {"charges": "0/-1", "above_valence_band_eV": 0.54, "below_conduction_band_eV": 1.09}]}, "structure": {"cell": {"a": 3.744, "c": 6.097}, "sites": [["Sn", "1a", 0, 0, 0], ["Se", "1b", "1/3", "2/3", 0.2611], ["S", "1c", "2/3", "1/3", 0.7624]], "relaxed_in": "r²SCAN+rVV10", "starting_structure": "a calculated one from the Materials Project"}, "ground_state": {"method": "r²SCAN+rVV10", "program": "our DFT code", "energy_above_hull_meV_per_atom": 14, "magnetic_order": "none"}, "notes_on_the_results": {"notes": ["VASP then ran HSE06 on four of the defect's structures and on the perfect cell, with the atoms held. Those are the states that were stable in r²SCAN or might become so, and the hybrid hasn't tested any other charge. The valence-band top is the perfect cell's highest level, moved by r²SCAN's step from its k-point to the true top, and the gap of 1.6 eV is HSE06's by our DFT code. These values leave out spin–orbit coupling, which narrows the ground state's gap by 0.12 eV.", "As the Fermi level rises through the gap, the defect's charge goes from +1 to 0, then −1. (+1/0) lies 0.50 eV above the valence-band top and 1.12 eV below the conduction-band bottom. (0/−1) lies 0.54 eV above the valence-band top and 1.09 eV below the conduction-band bottom.", "Counting from the valence-band top, the study from r²SCAN+rVV10's energies, in the same gap, has (+1/0) unsettled at 0.00 eV; (0/−1) at 0.68 eV. That study's energy at a charge of 0 isn't plain r²SCAN's, whose self-interaction tends to spread a carrier. The trapped hole's energy is taken from its orbital, as calculated in the same structure without that carrier.", "At a charge of −1, it has 3 S at 2.47 to 2.50 Å and 3 Se at 2.58 to 2.61 Å, where Sn had 3 S at 2.60 Å and 3 Se at 2.68 Å. At a charge of 0, with one unpaired electron and 53% of the atoms' spin on one Se, it has 3 S at 2.36 to 2.43 Å and 2 Se at 2.58 Å, where Sn had 3 S at 2.60 Å and 3 Se at 2.68 Å (of which 1 Se is now 3.17 Å away), and lies 0.3 Å off the site. At a charge of +1, it has 3 S at 2.42 to 2.49 Å and 3 Se at 2.49 to 2.63 Å, where Sn had 3 S at 2.60 Å and 3 Se at 2.68 Å, and 2 S atoms have moved 0.8 to 0.9 Å off their sites, and two S have formed a bond of 2.08 Å.", "With self-interaction taken out, the study in r²SCAN traps a hole 0.68 eV from the valence-band top, at a charge of 0. Methods can differ by half an eV or more on such a carrier, even on one structure.", "The charge 0 is stable by only 0.02 eV, which is within this method's error, so it may not be stable at all.", "The remaining notes are on the crystal's structure and ground state.", "Another structure of this formula, one from OQMD in space group Pmn2_1, lies 9 meV per atom below the crystal."]}, "run_times": {"this_property": ["Our DFT code, r²SCAN single point, 2 runs (3 atoms): 6 s (144 k-points) and 11 s (600 k-points) on 4 vCPUs (AMD EPYC).", "Our DFT code, r²SCAN single point with band energies, 3 runs (3 atoms, 144 k-points): from 6 s (bands at 35 k-points) to 8 s (bands at 127 k-points) on 4 vCPUs (AMD EPYC), summing to 20 s.", "Our DFT code, HSE06 single point with band energies (3 atoms, 243 k-points, bands at 5 k-points): 41 s on 16 vCPUs (Intel Xeon).", "Our DFT code, r²SCAN single point with band energies (3 atoms, 288 k-points, bands at 4 k-points): 4 s on 4 vCPUs (Intel Xeon).", "Our DFT code, r²SCAN DFPT Γ-point phonons, permittivity and Born charges with their ground state (3 atoms, 243 k-points, further k-points of its own for the field's response): 44 s on 4 vCPUs (Intel Xeon).", "pydefect, finite-size charge corrections, 17 runs: 2 to 3 s each on 4 vCPUs, summing to 41 s.", "Its runs, timed or not, include those on the perfect crystal, and the semilocal search for the defect's structures."]}}